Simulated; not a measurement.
{"formula": "K2VBr2F4", "space_group": "Fmmm", "property": "band gap", "method": {"name": "HSE06, without phonons or spin–orbit coupling", "program": "dft", "known_error": "In our tests on 44 magnetic insulators of 3d metals, HSE06 missed the measured gap, mostly an edge of absorption, by 0.7 eV on average, and was usually too wide."}, "notes": ["The least direct gap is taken within one spin.", "Excitations within a partly filled d shell can absorb light far below this gap.", "Coordinates of k are in the reciprocal axes of the conventional cell.", "The remaining notes are on the crystal's structure and ground state.", "r²SCAN+U can choose the wrong magnetic order, or give one to a crystal that really has none.", "A U can give moments to a compound with one d electron that really has none, as it does the metal SrVO₃, and VO₂, whose ions really pair."], "caution": "The crystal's structure or ground state is in some doubt; see the notes after the results.", "values": {"band_gap_eV": 2.82, "gap_type": "indirect", "valence_top_at": "zone-boundary point k = (1, 0, 0)", "conduction_bottom_at": "zone-boundary point k = (0, 1, 0)", "least_direct_gap_eV": 2.9, "least_direct_gap_at": "zone-boundary point k = (0, 1, 0)", "sizes_of_the_largest_moments_within_atomic_spheres_μB": {"V": 0.78}}, "structure": {"cell": {"a": 8.78, "b": 9.564, "c": 9.583}, "sites": [["K", "8f", 0.25, 0.25, 0.25], ["V", "4a", 0, 0, 0], ["Br", "8g", 0.2887, 0, 0], ["F", "16m", 0, 0.1328, 0.1372]], "relaxed_in": "r²SCAN+U (U = 1 eV on V)", "starting_structure": "a calculated one, made by putting other elements into a structure from the Materials Project or the Crystallography Open Database and relaxing it with the learned potential PET-OMat"}, "ground_state": {"method": "r²SCAN+U", "program": "dft", "energy_above_hull_meV_per_atom": 8, "band_gap_eV": 1.39, "magnetic_order": "ferromagnetic", "kind_of_order_is_decided_in_this_method": false}, "notes_on_the_results": {"notes": ["Both edges belong to the majority spin.", "The remaining notes are on the crystal's structure and ground state.", "The crystal's structure is within 0.1 Å of space group I4/mmm.", "The magnetic order is undecided, since the lowest states are too close to rank with confidence.", "The gap depends on the order: in r²SCAN+U and on the same k-points, another state, with opposed spins and no net moment, has a gap that is 0.08 eV wider."]}, "run_times": {"this_property": ["HSE06 single point with band energies (9 atoms, 45 k-points, bands at 4 k-points, spin-polarised): 16 s on 16 vCPUs (AMD EPYC)."]}}